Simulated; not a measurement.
{"formula": "YScCSe", "space_group": "P-3m1", "property": "band gap", "method": {"name": "HSE06, without phonons or spin–orbit coupling, but for the values that name the coupling", "program": "dft", "known_error": "In our tests on 27 semiconductors to which it gave under 1 eV, HSE06 missed the measured gap by 0.2 eV on average."}, "notes": ["The change that spin–orbit coupling makes to the gap is from HSE06 made self-consistent with it.", "In our tests on 16 gaps under 4 eV, HSE06 with the coupling was 0.2 eV narrower than measured on average, and it can be 1 eV narrower in an ionic crystal."], "caution": "The crystal's structure or ground state is in some doubt; see the notes after the results.", "structure": {"cell": {"a": 3.641, "c": 12.774}, "sites": [["Y", "2d", "1/3", "2/3", 0.1057], ["Sc", "2d", "1/3", "2/3", 0.407], ["C", "1a", 0, 0, 0], ["C", "1b", 0, 0, 0.5], ["Se", "2d", "1/3", "2/3", 0.7356]], "relaxed_in": "r²SCAN", "starting_structure": "a calculated one from the Open Quantum Materials Database"}, "values": {"band_gap_eV": 0.27, "gap_type": "indirect", "valence_top_at": "Γ", "conduction_bottom_at": "M", "least_direct_gap_eV": 1.06, "least_direct_gap_at": "M", "band_gap_with_spin_orbit_eV": 0.17, "least_direct_gap_with_spin_orbit_eV": 1.05}, "ground_state": {"method": "r²SCAN", "program": "dft", "energy_above_hull_meV_per_atom": 41, "band_gap_eV": 0.0, "magnetic_order": "none"}, "notes_on_the_results": {"notes": ["The remaining notes are on the crystal's structure and ground state.", "The ground state's bands, in r²SCAN, touch or overlap only slightly, and that functional can close a real gap."]}, "run_times": {"this_property": ["HSE06 single point with band energies (8 atoms, 144 k-points, bands at 1 k-point): 39 s on 16 vCPUs (Intel Xeon).", "r²SCAN+SOC single point with band energies (8 atoms, 225 k-points, with a search for the band edges over many further k-points): 14 s on 16 vCPUs (Intel Xeon).", "HSE06+SOC single point (8 atoms, 144 k-points): 2.5 min on 16 vCPUs (Intel Xeon).", "Together these used 54 vCPU-minutes."]}}